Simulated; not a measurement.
{"formula": "ReCl2F6", "space_group": "Pc", "property": "Bader charges", "method": {"name": "r²SCAN+rVV10, with Bader's analysis of the density", "program": "our DFT code", "known_error": "In our tests on over 100 crystals, our DFT code's and VASP's mean charges of an element differed by 0.01 e in the median, and by about 0.3 e at most, in perchlorates, where our DFT code's match a calculation with all the electrons."}, "notes": ["A Bader charge is not an oxidation state: in a salt it's usually smaller, and in an alloy it also counts how the atoms share the space.", "Our own script averages the atoms' charges, and gives any maximum of the density on a bond between two like atoms of a non-metal or metalloid to those atoms.", "The values leave out spin–orbit coupling.", "The remaining notes are on the crystal's structure and ground state.", "Without a U, the gap in r²SCAN+rVV10 of a compound with moments on an open d shell can be several times too narrow.", "The magnetic orders were compared without spin–orbit coupling, which is strong on Re, and can change which is lowest.", "r²SCAN+rVV10 can choose the wrong magnetic order, or give one to a crystal that really has none."], "caution": "The crystal's structure or ground state is in some doubt; see the notes after the results.", "structure": {"cell": {"a": 4.826, "b": 4.702, "c": 14.107, "beta": 90.51}, "sites": [["Re", "2a", 0, 0.3106, 0], ["Cl", "2a", 0.4147, 0.0393, 0.2467], ["Cl", "2a", 0.5842, 0.4264, 0.256], ["F", "2a", 0.139, 0.5513, 0.9101], ["F", "2a", 0.1395, 0.5278, 0.0976], ["F", "2a", 0.3119, 0.0836, -0.0026], ["F", "2a", 0.6882, 0.5377, 1.0026], ["F", "2a", 0.8596, 0.0961, 0.9019], ["F", "2a", 0.8616, 0.0676, 0.0893]], "relaxed_in": "r²SCAN+rVV10", "starting_structure": "a calculated one from the Alexandria database"}, "values": {"mean_charges_e": {"Re": 3.26, "Cl": 0.03, "F": -0.55}, "mean_basin_volumes_Å3": {"Re": 8.9, "Cl": 28.4, "F": 15.1}}, "ground_state": {"method": "r²SCAN+rVV10", "program": "our DFT code", "energy_above_hull_meV_per_atom": 25, "magnetic_order": "ferromagnetic", "kind_of_order_is_decided_in_this_method": false}, "notes_on_the_results": {"notes": ["The basins leave out 2% of the cell, where the density is under 0.001 electrons per bohr³.", "The remaining notes are on the crystal's structure and ground state.", "The crystal's relaxation moved far from the starting structure.", "The magnetic order is undecided, since the lowest states are too close to rank with confidence."]}, "run_times": {"this_property": ["Our DFT code, r²SCAN+rVV10 single point with Bader charges (18 atoms, 120 k-points, spin-polarised): 23 s on 16 vCPUs (AMD EPYC)."]}}